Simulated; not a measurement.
{"subject": "A step of wet etching: the Si–O bond of Si(OH)₃–OSi(OH)F₂, attacked in water by HF₂⁻, with 3 further water molecules", "context": "The cluster is a free molecule that stands for one site of SiO₂, with no lattice to hold it. The etchant is met in buffered and dilute HF. Clusters and etchants are crossed systematically, so this needn't be a workable etch, and one step's rate isn't a film's etch rate.", "cluster_smiles": "O[Si](F)(F)[O:2][Si:1](O)(O)O", "etchant_smiles": "[F-:3].F", "numbered_atoms": "1 is the centre, 2 leaves it, and 3 or an atom like it attacks. Protons on N, O, S and halogens are free to move, so the names are of the starting forms.", "total_charge": -1, "method": {"search": "A learned potential (OrbMol-v2), with a correction for the solvent that we fitted to DFT, searched at random for the complexes, intermediates and saddles, with protons passing directly or by way of the other molecules. It kept only paths on which the named etchant breaks the named bond, though a water may bind the centre too, and which leave the cluster's other bonds whole. So an attack by another of the molecules, on another bond or on a capping group may be faster. Most of that search ran on a quicker network that we taught to copy the potential, which then refined the lowest. All structures are closed shells, so no path by way of radicals, or of the solid's own electrons and holes, was searched.", "structures_and_vibrations": "B3LYP-D4 in PySCF, in a C-PCM continuum of water with SMD's radii (but at least 2 Å for metals), then converged the lowest candidates, followed each saddle downhill to both its ends by relaxations in short steps, and gave the vibrations, by differences of its forces. Its basis is def2-SVP on H to F, and def2-TZVP on heavier atoms without the main groups' f functions, with diffuse functions on N, chalcogens and halogens. Every structure, vibration and energy here is from DFT or beyond. ", "energies": "Final energies are single points by PySCF, in the def2-TZVPD basis with density fitting, in SMD's continuum of water at 25 °C, with SMD18's radii for Br and I and at least 2 Å for each metal. Elements past Kr have def2's scalar-relativistic core potentials, and there is no other relativity, no spin–orbit coupling and no counterpoise correction. The second continuum is C-PCM, with 1.2 times the van der Waals radii (1.32 Å for H, and at least 2.4 Å for metals) and no surface tensions. The values in a vacuum are on the same structures. There most ions with two or more negative charges don't bind their last electrons, which only the basis holds in. CCSD(T) is a composite estimate of its basis limit in a vacuum, with ωB97M-V's solvation energy added: Hartree–Fock in quadruple zeta, MP2's correlation extrapolated from triple and quadruple zeta (both by PySCF), and Psi4's DLPNO-CCSD(T) less its local MP2 in triple zeta, with its normal cut-offs, but for a tight one on pairs and looser ones on triples. The bases are jun-cc-pV(n+d)Z for H, B to F and Al to Cl, cc-pwCVnZ for the d block, and aug-cc-pwCVnZ less its highest diffuse shell for the heavier p block, with core potentials from Cu on. The d block's outer cores and the heavier p block's d shells are correlated, and other cores are frozen. On 14 small reactions of ours, the local approximation was 0.014 eV (0.6% of their mean size) from canonical CCSD(T) on average, and at most 0.04 eV (3%), and bound every complex a little too weakly.", "charges_and_bond_orders": "Charges, Wiberg's bond orders (both in intrinsic atomic orbitals) and frontier levels are ωB97M-V's in SMD. Atoms are numbered by their lines in that point's own structure, and angles are in degrees.", "free_energies": "A free energy adds to each method's energy the zero-point and thermal terms of a rigid rotor and harmonic oscillator, with Grimme's free-rotor entropy for soft modes, at 1 mol/L. Each state is the lowest arrangement that was found for it, with no symmetry number or entropy of conformers, so values are for one bond. Changes of conformer and of hydrogen bonds, the moves of protons away from an intermediate's centre or within the reactants' and products' complexes, and a metal's uptake of water are all taken to be fast.", "barriers_and_rates": "The barrier is the largest rise in free energy along the path, from the separate reactants, their complex, or any intermediate that is reached before that rise's top. B3LYP-D4, with estimated thermal terms, judges which minima off the path are so reached. But where such a minimum seemed deep enough to raise the barrier, and its way in lay within about 30 kJ/mol of that top, ωB97M-V at 25 °C settles it for all methods. Every method's barrier is along the path that is lowest by ωB97M-V, which needn't be its own lowest. Rates are Eyring's, with no tunnelling or recrossing. The continuum is that of pure water at 25 °C at every temperature, which is a rough stand-in for a hot or concentrated bath, and its own entropy is counted in the energy. Bringing molecules together costs a gas's entropy here, so a barrier from the separate reactants probably grows too fast with temperature, by roughly 15 kJ/mol in 100 K, and these rates give no reliable activation energy."}, "known_errors": "These calculations missed their check against measurements, in every method. On 31 measured rates of molecules in water, ωB97M-V's barriers are 13 kJ/mol (17%) off on average, which is over a hundredfold in rate. It orders 49 of 53 clearly different pairs of molecules' rates rightly, but its differences are about as far off as the measured ones are large. Against 19 etch rates of Si, Ge and their compounds, each taken as one site's barrier, it's 27 kJ/mol (30%) off, and orders only 16 of 21 clear pairs rightly, so it doesn't predict selectivities. Its 22 activation energies are 30 kJ/mol (51%) too low on average. No molecule tested an oxidation, fluoride's attack on Si, or any bond of Si or Ge but Si–O, and nothing tested HfO₂, ZrO₂, a low-k film or any III–V compound but AlN. For Si–O bonds, ωB97M-V's barriers are 13 kJ/mol (19%) too high on average for four methylsiloxanes with H₃O⁺ and OH⁻, but 30 (30%) too low against six etch rates of silica. In our own tests, three new searches in place of the one, with an earlier and less thorough way of following them up, moved 102 barriers by 4 kJ/mol (6%) on average, 13 of them by over 10, and by at most 26. Converging and vibrating the structures again in a triple-zeta basis on every atom moved 21 smaller cases' barriers by 1.2 kJ/mol (1.4%) on average, and by at most 4. The forces leave out the grid's response. Adding it, on a finer grid, moved 34 structures' free energies by 0.3 kJ/mol on average (0.4% of a typical barrier), and by at most 3.", "separate_reactants": {"about": "The zero of every level is the cluster alone at 1 mol/L, and the etchant together with its waters at 1 mol/L, each in the continuum. The etchant's waters are arranged as in a further search, for forms with fewer hydrogen bonds, whose softer vibrations lower the free energy. ", "cluster": {"centre": "Si2", "centre's_charge": 1.98, "centre's_neighbours": [{"atoms": "Si2–O5", "group": "O(Si), which leaves", "length_ang": 1.635, "bond_order": 0.66, "charge": -1.03, "hydrogen_bonds_accepted": 0}, {"atoms": "Si2–O1", "group": "OH", "length_ang": 1.626, "bond_order": 0.77, "charge": -0.91, "hydrogen_bonds_accepted": 0, "angle_from_the_leaving_atom": 111}, {"atoms": "Si2–O3", "group": "OH", "length_ang": 1.626, "bond_order": 0.77, "charge": -0.91, "hydrogen_bonds_accepted": 0, "angle_from_the_leaving_atom": 111}, {"atoms": "Si2–O4", "group": "OH", "length_ang": 1.631, "bond_order": 0.76, "charge": -0.91, "hydrogen_bonds_accepted": 0, "angle_from_the_leaving_atom": 104}], "highest_filled_eV": -11.676, "lowest_empty_eV": 0.455}, "etchant_with_its_waters": {"molecules": "HF₂⁻ + 3 H₂O", "highest_filled_eV": -11.33, "imaginary_modes_counted_as_real_per_cm": ["52i"]}}, "mechanism": "associative: the centre takes a new group, and the bond breaks afterwards", "lowest_path_found": [{"point": "the reactants' complex", "molecules": "Si₂H₄O₅F₂ + F⁻ + HF + 3 H₂O", "free_energy_at_25_C_kJ_per_mol": {"ωB97M-V": 5.1, "PBE0-D3(BJ)": -8.1, "r²SCAN-D4": -15.8, "LC-ωPBE-D3(BJ)": 5.3, "ωB97M-V in C-PCM": -1.6}, "energy_without_thermal_terms_by_ωB97M-V_kJ_per_mol": -76.3, "centre": "Si6", "centre's_charge": 1.96, "centre's_neighbours": [{"atoms": "Si6–O5", "group": "O(Si), which leaves", "length_ang": 1.643, "bond_order": 0.67, "charge": -1.03, "hydrogen_bonds_accepted": 0}, {"atoms": "Si6–O7", "group": "OH", "length_ang": 1.632, "bond_order": 0.76, "charge": -0.91, "hydrogen_bonds_accepted": 0, "angle_from_the_leaving_atom": 110}, {"atoms": "Si6–O8", "group": "OH", "length_ang": 1.621, "bond_order": 0.79, "charge": -0.95, "hydrogen_bonds_accepted": 0, "angle_from_the_leaving_atom": 110}, {"atoms": "Si6–O9", "group": "OH", "length_ang": 1.628, "bond_order": 0.75, "charge": -0.92, "hydrogen_bonds_accepted": 1, "angle_from_the_leaving_atom": 108}]}, {"point": "saddle 1", "what": "Between the two ends of its descents, Si6–F10 forms.", "unstable_mode_per_cm": "144i", "that_mode_mostly_changes": ["Si6–F10"], "free_energy_at_25_C_kJ_per_mol": {"ωB97M-V": 31.0, "PBE0-D3(BJ)": 31.8, "r²SCAN-D4": 22.1, "LC-ωPBE-D3(BJ)": 40.1, "ωB97M-V in C-PCM": 22.9}, "energy_without_thermal_terms_by_ωB97M-V_kJ_per_mol": -54.4, "centre": "Si6", "centre's_charge": 1.91, "centre's_neighbours": [{"atoms": "Si6–O5", "group": "O(Si), which leaves", "length_ang": 1.681, "bond_order": 0.6, "charge": -1.03, "hydrogen_bonds_accepted": 0}, {"atoms": "Si6–O7", "group": "OH", "length_ang": 1.647, "bond_order": 0.75, "charge": -0.91, "hydrogen_bonds_accepted": 0, "angle_from_the_leaving_atom": 98}, {"atoms": "Si6–O8", "group": "OH", "length_ang": 1.642, "bond_order": 0.74, "charge": -0.9, "hydrogen_bonds_accepted": 1, "angle_from_the_leaving_atom": 98}, {"atoms": "Si6–O9", "group": "OH", "length_ang": 1.659, "bond_order": 0.7, "charge": -0.89, "hydrogen_bonds_accepted": 1, "angle_from_the_leaving_atom": 96}, {"atoms": "Si6–F10", "group": "F", "length_ang": 2.182, "bond_order": 0.22, "charge": -0.62, "hydrogen_bonds_accepted": 1, "angle_from_the_leaving_atom": 175}]}, {"point": "intermediate 1", "what": "an adduct", "molecules": "Si₂H₄O₅F₃⁻ + HF + 3 H₂O", "free_energy_at_25_C_kJ_per_mol": {"ωB97M-V": 12.9, "PBE0-D3(BJ)": 12.1, "r²SCAN-D4": 1.9, "LC-ωPBE-D3(BJ)": 19.7, "ωB97M-V in C-PCM": 6.2}, "energy_without_thermal_terms_by_ωB97M-V_kJ_per_mol": -82.8, "centre": "Si6", "centre's_charge": 1.92, "centre's_neighbours": [{"atoms": "Si6–O5", "group": "O(Si), which leaves", "length_ang": 1.734, "bond_order": 0.53, "charge": -1.04, "hydrogen_bonds_accepted": 0}, {"atoms": "Si6–O7", "group": "OH", "length_ang": 1.703, "bond_order": 0.63, "charge": -0.85, "hydrogen_bonds_accepted": 2, "angle_from_the_leaving_atom": 90}, {"atoms": "Si6–O8", "group": "OH", "length_ang": 1.687, "bond_order": 0.67, "charge": -0.89, "hydrogen_bonds_accepted": 1, "angle_from_the_leaving_atom": 89}, {"atoms": "Si6–O9", "group": "OH", "length_ang": 1.675, "bond_order": 0.71, "charge": -0.91, "hydrogen_bonds_accepted": 0, "angle_from_the_leaving_atom": 91}, {"atoms": "Si6–F10", "group": "F", "length_ang": 1.745, "bond_order": 0.48, "charge": -0.66, "hydrogen_bonds_accepted": 0, "angle_from_the_leaving_atom": 178}]}, {"point": "saddle 2", "what": "Between the two ends of its descents, Si6–O5 breaks and H22 moves from F11 to O13.", "unstable_mode_per_cm": "148i", "that_mode_mostly_changes": ["O5–Si6"], "free_energy_at_25_C_kJ_per_mol": {"ωB97M-V": 39.3, "PBE0-D3(BJ)": 36.8, "r²SCAN-D4": 25.4, "LC-ωPBE-D3(BJ)": 48.7, "ωB97M-V in C-PCM": 34.7}, "energy_without_thermal_terms_by_ωB97M-V_kJ_per_mol": -47.6, "centre": "Si6", "centre's_charge": 1.94, "centre's_neighbours": [{"atoms": "Si6–O5", "group": "O(Si), which leaves", "length_ang": 2.295, "bond_order": 0.22, "charge": -1.06, "hydrogen_bonds_accepted": 1}, {"atoms": "Si6–O7", "group": "OH", "length_ang": 1.659, "bond_order": 0.7, "charge": -0.89, "hydrogen_bonds_accepted": 1, "angle_from_the_leaving_atom": 80}, {"atoms": "Si6–O8", "group": "OH", "length_ang": 1.642, "bond_order": 0.75, "charge": -0.91, "hydrogen_bonds_accepted": 0, "angle_from_the_leaving_atom": 87}, {"atoms": "Si6–O9", "group": "OH", "length_ang": 1.633, "bond_order": 0.77, "charge": -0.93, "hydrogen_bonds_accepted": 0, "angle_from_the_leaving_atom": 85}, {"atoms": "Si6–F10", "group": "F", "length_ang": 1.646, "bond_order": 0.55, "charge": -0.63, "hydrogen_bonds_accepted": 0, "angle_from_the_leaving_atom": 175}], "other_changing_bonds": [{"atoms": "F11–H22", "length_ang": 1.115, "bond_order": 0.43}, {"atoms": "O13–H22", "length_ang": 1.237, "bond_order": 0.4}]}, {"point": "the products' complex", "molecules": "SiH₂O₂F₂ + SiH₃O₃F + F⁻ + 3 H₂O", "free_energy_at_25_C_kJ_per_mol": {"ωB97M-V": -4.7, "PBE0-D3(BJ)": -10.4, "r²SCAN-D4": -22.0, "LC-ωPBE-D3(BJ)": 3.9, "ωB97M-V in C-PCM": -9.1}, "energy_without_thermal_terms_by_ωB97M-V_kJ_per_mol": -94.2, "centre": "Si6", "centre's_charge": 1.99, "centre's_neighbours": [{"atoms": "Si6–O5", "group": "OH(Si), which leaves", "length_ang": 3.446, "bond_order": 0, "charge": -0.93, "hydrogen_bonds_accepted": 1}, {"atoms": "Si6–O7", "group": "OH", "length_ang": 1.628, "bond_order": 0.76, "charge": -0.93, "hydrogen_bonds_accepted": 0}, {"atoms": "Si6–O8", "group": "OH", "length_ang": 1.618, "bond_order": 0.79, "charge": -0.94, "hydrogen_bonds_accepted": 0}, {"atoms": "Si6–O9", "group": "OH", "length_ang": 1.625, "bond_order": 0.77, "charge": -0.93, "hydrogen_bonds_accepted": 1}, {"atoms": "Si6–F10", "group": "F", "length_ang": 1.611, "bond_order": 0.62, "charge": -0.59, "hydrogen_bonds_accepted": 0}]}], "barrier": {"at_25_C_kJ_per_mol": {"ωB97M-V": 39.3, "PBE0-D3(BJ)": 44.9, "r²SCAN-D4": 41.2, "LC-ωPBE-D3(BJ)": 48.7, "ωB97M-V in C-PCM": 36.3}, "range_over_the_methods_kJ_per_mol": 12.4, "that_range_as_percent_of_ωB97M-V's_barrier": 32, "by_ωB97M-V_it_runs": "from the separate reactants to saddle 2", "its_parts_by_ωB97M-V_kJ_per_mol": {"energy_in_a_vacuum": -134.1, "the_continuum": 86.4, "zero_point_energy": 17.0, "thermal_enthalpy": -11.1, "minus_T_times_entropy": 81.0}, "the_same_rise_by_the_structures'_B3LYP-D4_kJ_per_mol": 39.8}, "rates": [{"celsius": 25, "barrier_by_ωB97M-V_kJ_per_mol": 39.3, "log10_of_the_rate_per_second_with_1_mol_per_L_of_etchant": {"ωB97M-V": 5.9, "PBE0-D3(BJ)": 4.9, "r²SCAN-D4": 5.6, "LC-ωPBE-D3(BJ)": 4.3, "ωB97M-V in C-PCM": 6.4}, "log10_of_the_dilute_rate_constant_from_the_separate_reactants_by_ωB97M-V_L_per_mol_s": 5.9}, {"celsius": 80, "barrier_by_ωB97M-V_kJ_per_mol": 53.3, "log10_of_the_rate_per_second_with_1_mol_per_L_of_etchant": {"ωB97M-V": 5.0, "PBE0-D3(BJ)": 5.4, "r²SCAN-D4": 6.7, "LC-ωPBE-D3(BJ)": 3.6, "ωB97M-V in C-PCM": 5.7}}], "net_reaction": {"about": "That bond's reaction with the neutral reagent, between separate molecules in the continuum with no explicit water, each at 1 mol/L but for water, which is pure. Against eight measured equilibria, ωB97M-V's net reactions are 28 kJ/mol (109%) too favourable for the four in which HF replaces a borate's OH, and 6 (47%) off on average for the rest. Against the NBS tables (Wagman et al., J. Phys. Chem. Ref. Data 11, Suppl. 2, 1982), ωB97M-V in SMD hydrates a lone HF 14 kJ/mol (43%) too weakly, and a water 4 kJ/mol (16%) too strongly, which by itself makes the side with HF too high.", "smiles": "F + O[Si](O)(O)O[Si](O)(F)F >> O[Si](O)(F)F + O[Si](O)(O)F", "free_energy_at_25_C_kJ_per_mol": {"ωB97M-V": -36.7, "PBE0-D3(BJ)": -35.0, "r²SCAN-D4": -39.1, "LC-ωPBE-D3(BJ)": -33.9, "CCSD(T)": -35.3, "ωB97M-V in C-PCM": -33.4}, "energy_without_thermal_terms_by_ωB97M-V_kJ_per_mol": -22.7}, "starts_in_the_search": 9570, "series": ["Si(OH)₃ bound to another Si through O, in which what changes is the group that leaves", "Si(OH)₃–OSi(OH)F₂ with each etchant"], "structures_ang": {"the separate cluster": ["O -1.873 1.685 -0.777", "Si -0.954 0.345 -0.823", "O -0.607 0.201 -2.406", "O -1.655 -0.974 -0.166", "O 0.406 0.544 0.062", "Si 1.476 0.082 1.145", "O 1.828 -1.475 0.961", "F 0.938 0.383 2.619", "F 2.775 0.997 1.005", "H -2.226 1.993 0.071", "H -0.064 -0.541 -2.711", "H -2.493 -1.302 -0.526", "H 2.450 -1.937 1.546"], "the reactants' complex": ["O 2.414 -0.550 -1.364", "Si 2.621 0.318 -0.043", "F 4.109 0.118 0.515", "F 2.580 1.881 -0.393", "O 1.593 0.028 1.148", "Si 0.233 -0.650 1.774", "O 0.393 -0.850 3.386", "O -0.031 -2.095 1.088", "O -0.995 0.397 1.558", "F 0.488 -2.109 -1.425", "F -0.477 1.625 -2.286", "O -1.389 -0.542 -2.167", "O -0.533 2.595 0.196", "O -3.047 -0.531 -0.048", "H 1.637 -1.215 -1.430", "H 0.960 -1.566 3.710", "H 0.135 -2.176 0.102", "H -0.665 -1.187 -1.902", "H -0.807 1.258 1.071", "H -2.049 -0.549 -1.419", "H -0.897 0.604 -2.231", "H -0.479 2.289 -0.743", "H 0.348 2.947 0.396", "H -2.402 -0.186 0.612", "H -3.739 0.145 -0.105"], "saddle 1": ["O 2.395 -2.369 -0.054", "Si 0.874 -2.828 0.173", "F 0.621 -3.114 1.735", "F 0.694 -4.274 -0.494", "O -0.247 -1.854 -0.393", "Si -1.029 -0.388 -0.135", "O -2.381 -0.987 0.590", "O 0.119 0.333 0.791", "O -1.105 0.055 -1.732", "F -2.135 1.484 0.047", "F -2.696 2.865 1.831", "O 2.601 0.197 -0.511", "O 1.378 0.200 -2.992", "O 0.009 2.627 2.229", "H 2.567 -1.389 -0.237", "H -3.048 -0.315 0.793", "H -0.024 1.194 1.260", "H -1.564 0.898 -1.867", "H -2.468 2.246 1.039", "H 2.276 0.250 -1.443", "H 1.806 0.427 0.020", "H 0.469 0.107 -2.626", "H 1.547 -0.635 -3.456", "H -0.941 2.854 2.296", "H 0.283 2.417 3.136"], "intermediate 1": ["O -2.400 1.713 -0.490", "Si -1.343 1.714 0.729", "F -2.029 1.067 2.035", "F -1.159 3.251 1.160", "O 0.027 0.975 0.483", "Si 1.417 0.862 -0.548", "O 0.694 -0.433 -1.384", "O 2.355 0.495 0.805", "O 1.196 2.432 -1.086", "F 2.825 0.697 -1.565", "F -2.466 -2.334 0.164", "O -2.042 -0.490 -1.904", "O 1.150 -1.317 2.492", "O -0.084 -2.420 0.343", "H -2.355 0.908 -1.090", "H 1.248 -0.781 -2.100", "H 3.281 0.303 0.595", "H 1.857 2.715 -1.734", "H -1.431 -2.378 0.290", "H -1.060 -0.506 -1.824", "H -2.338 -1.183 -1.280", "H 0.541 -0.833 3.071", "H 1.605 -0.618 1.960", "H 0.222 -1.757 -0.326", "H 0.285 -2.083 1.203"], "saddle 2": ["O -0.275 -0.915 -2.898", "Si 1.107 -0.707 -2.076", "F 2.011 0.372 -2.894", "F 1.955 -2.063 -2.282", "O 0.985 -0.262 -0.573", "Si 0.995 1.767 0.500", "O 1.728 0.818 1.646", "O 1.923 2.331 -0.732", "O -0.627 1.711 0.317", "F 1.027 3.144 1.400", "F -2.624 -1.902 0.312", "O -2.182 0.107 -1.348", "O -0.392 -1.828 1.049", "O -0.076 -0.466 3.368", "H -1.076 -0.542 -2.437", "H 1.966 -0.051 1.286", "H 2.138 1.745 -1.472", "H -1.054 1.062 -0.284", "H 0.130 -1.239 0.417", "H -2.973 0.564 -1.672", "H -2.499 -0.627 -0.765", "H -1.570 -1.872 0.677", "H -0.343 -1.378 1.936", "H -0.840 0.090 3.586", "H 0.566 0.141 2.939"], "the products' complex": ["O 0.202 -1.424 -1.608", "Si 1.677 -1.492 -1.001", "F 2.683 -0.518 -1.783", "F 2.258 -2.949 -1.336", "O 1.847 -1.156 0.562", "Si 0.778 2.115 0.759", "O 2.138 1.492 1.401", "O 0.921 2.274 -0.845", "O -0.563 1.302 1.186", "F 0.686 3.566 1.452", "F -1.715 -0.091 -0.643", "O -2.233 -2.231 0.849", "O -0.069 -1.333 2.274", "O -1.326 1.974 -2.250", "H -0.550 -0.871 -1.218", "H 2.287 0.547 1.179", "H 0.108 2.219 -1.424", "H -1.055 0.777 0.486", "H 1.095 -1.329 1.232", "H -3.076 -2.144 1.321", "H -2.175 -1.432 0.269", "H -0.852 -1.762 1.845", "H -0.281 -0.380 2.220", "H -1.606 1.160 -1.762", "H -1.179 1.688 -3.165"]}, "run_times": ["search by a learned potential (OrbMol-v2) plus a model of solvation (25 atoms): 674 s on 32 vCPUs (Intel Xeon).", "convergence of saddles, with the descents to their ends, by B3LYP-D4 in C-PCM water, in PySCF, 2 runs (25 atoms): 766 to 1,179 s each on 8 vCPUs (AMD EPYC, Intel Xeon).", "relaxation of the lowest candidates by B3LYP-D4 in C-PCM water, in PySCF, 5 runs (25 atoms): 302 to 656 s each on 8 vCPUs (AMD EPYC).", "vibrations by B3LYP-D4 in C-PCM water, in PySCF, 8 runs (13 to 25 atoms): 144 to 1,054 s each on 16 vCPUs (AMD EPYC, Intel Xeon).", "def2-TZVPD single points in PySCF, in four functionals in SMD water, and in ωB97M-V also in C-PCM and a vacuum, 7 runs (25 atoms): 470 to 1,010 s each on 8 vCPUs (AMD EPYC, Intel Xeon).", "search by a learned potential (OrbMol-v2) plus a model of solvation, 2 runs (12 to 13 atoms): 153 to 333 s each on 16 vCPUs (AMD EPYC).", "relaxation of the lowest candidates by B3LYP-D4 in C-PCM water, in PySCF, 5 runs (2 to 13 atoms): 12 to 459 s each on 4 vCPUs (AMD EPYC).", "vibrations by B3LYP-D4 in C-PCM water, in PySCF, 4 runs (2 to 12 atoms): 7 to 189 s each on 4 vCPUs (AMD EPYC).", "search by a learned potential (OrbMol-v2) plus a model of solvation, 3 runs (2 to 8 atoms): 11 to 142 s each on 4 vCPUs (AMD EPYC).", "def2-TZVPD single points in PySCF, in four functionals in SMD water, and in ωB97M-V also in C-PCM and a vacuum, 5 runs (2 to 13 atoms): 11 to 222 s each on 4 vCPUs (AMD EPYC, Intel Xeon)."]}